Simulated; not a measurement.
{"formula": "NiRhCuGe", "space_group": "F-43m", "property": "relaxed structure and formation energy", "method": {"name": "r²SCAN", "program": "dft", "known_error": "On alloys and other crystals with few anions or none in our tests, it missed measured formation enthalpies by 0.05 eV per atom and volumes by 1.5% on average. Its competing phases and elements may have used any of our builds. Put on one zero, their energies agreed within 0.13 meV per atom in nine of ten, but about one magnetic run in fifty ended in another state."}, "notes": ["A learned potential took the relaxation's first steps, and DFT finished it. No distortion of lower symmetry was looked for, except any that an order of spins or orbitals brings, so the crystal may be unstable against one.", "The hull is built from a list of measured and predicted phases of these elements, in the same method. Most of those were relaxed by a learned potential and then loosely by DFT, which in a few left the potential's cell as it was.", "In our tests the cohesive energies of 22 transition metals missed by 0.4 eV per atom on average, and a compound carries its elements' errors in proportion.", "The states at the Fermi level are averaged over about 0.1 eV.", "Our list of phases has no other structure of this formula, so none was compared."], "values": {"formation_energy_eV_per_atom": -0.241, "energy_above_hull_meV_per_atom": 79, "cohesive_energy_eV_per_atom": 4.71, "band_gap_eV": 0.0, "states_at_fermi_level_per_eV_per_atom": 0.65, "unenhanced_sommerfeld_coefficient_mJ_per_K2_per_mol_of_atoms": 1.53, "density_g_per_cm3": 10.03, "volume_Å3_per_atom": 12.32, "magnetic_order": "none", "dimensions_of_bonding": 3, "is_polar": false, "nearest_neighbours_Å": {"Ni–Cu": 2.52, "Ni–Ge": 2.52, "Rh–Cu": 2.52}, "neighbours": {"Ni": "4 Ge at 2.52 Å, 4 Cu at 2.52 Å and 6 Rh at 2.91 Å", "Rh": "4 Cu at 2.52 Å, 4 Ge at 2.52 Å and 6 Ni at 2.91 Å", "Cu": "4 Ni at 2.52 Å, 4 Rh at 2.52 Å and 6 Ge at 2.91 Å", "Ge": "4 Ni at 2.52 Å, 4 Rh at 2.52 Å and 6 Cu at 2.91 Å"}, "lowest_mixture_of_other_formulas": [{"formula": "NiRhGe", "space_group": "Pnma", "share_of_atoms": 0.75, "formation_energy_eV_per_atom": -0.426, "structure_is_from": "OQMD"}, {"formula": "Cu", "share_of_atoms": 0.25}], "energy_above_that_mixture_meV_per_atom": 79}, "structure": {"cell": {"a": 5.82}, "sites": [["Ni", "4a", 0, 0, 0], ["Rh", "4b", 0.5, 0.5, 0.5], ["Cu", "4c", 0.25, 0.25, 0.25], ["Ge", "4d", 0.75, 0.75, 0.75]], "relaxed_in": "r²SCAN", "before_relaxation": {"source": "a calculated one from the Alexandria database", "space_group": "F-43m", "cell": {"a": 5.894}, "sites": [["Ni", "4a", 0, 0, 0], ["Rh", "4b", 0.5, 0.5, 0.5], ["Cu", "4c", 0.25, 0.25, 0.25], ["Ge", "4d", 0.75, 0.75, 0.75]]}}, "notes_on_the_results": {"notes": ["The formation energy is relative to ferromagnetic fcc Ni, fcc Rh, fcc Cu and diamond Ge.", "Weak moments appear on a coarse mesh of k-points, but not on the finest."]}, "run_times": {"relaxation_and_ground_state": ["The learned potential PET-OMat, first guess at the structure, which DFT may not use (4 atoms): 10 s on 4 vCPUs (Intel Xeon).", "r²SCAN single point, 8 runs: from 6 s (4 atoms, 9×9×9 k-mesh, light settings) to 19 s (8 atoms, 432 k-points, spin-polarised, light settings) on 4 vCPUs (Intel Xeon), summing to 76 s.", "r²SCAN relaxation, 2 runs (4 atoms, 5 steps): 17 s (9×9×9 k-mesh, spin-polarised) and 18 s (16×16×16 k-mesh) on 4 vCPUs (Intel Xeon).", "r²SCAN relaxation, 2 runs (4 atoms, 16×16×16 k-mesh, spin-polarised, 4 steps): 10 to 17 s each on 16 vCPUs (AMD EPYC).", "r²SCAN single point with band energies (4 atoms, 1,024 k-points, bands at 145 k-points): 6 s on 4 vCPUs (Intel Xeon).", "Together these used 16 vCPU-minutes."]}}